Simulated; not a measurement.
{"material": "amorphous SiO₂/largely crystalline HfO₂ with an oxide layer of 50% Hg and 50% Sn", "family": "dipole layers between amorphous silica and largely crystalline hafnia", "design": {"dopant": "Hg", "codopant": "Sn", "share": 50}, "added_cations_1e14_per_cm2": {"Hg": 3.63, "Sn": 3.63}, "method": "Learned potentials made this structure. NEP89 quenched the two films, and PET-MAD relaxed them, and then, with every mass set to 25 u, melted the middle of the stack at 5000 K, held it at 3200 K for 4.5 ps, cooled it to 1400 K in 9 ps and then to 100 K, and relaxed it. r²SCAN at 500 eV (PAW, Γ point, dipole correction) then relaxed it for up to 12 steps, towards 0.12 eV/Å. Atoms tagged 0 stayed where the potentials put them, and those tagged 2 moved as one body. The undoped stacks' and crystalline oxides' values were calculated beforehand in the DFT code, with the same PAW files. A threshold shift is the vacuum step of a blank, which is the same stack with a layer of HfO₂, less this stack's.", "check_against_measurements": "This method missed its check: for six elements, differences between mean shifts were 0.32 V off, where 0.25 was allowed and predicting no change gives 0.44. That supports a large change's direction, and not its size. The other quantities are unchecked. No measured shift was compared for Hg. No measured shift was compared for Sn.", "limits": "There is no silicon channel, gate metal or fixed charge, and the layer was put at the interface by hand. The potentials have no explicit long-range electrostatics. PET-MAD's energies favour large dipoles more than r²SCAN's do, so it probably exaggerates differences between layers. The slab's free faces can set its gap. The melt's height is fixed by an assumed volume for each oxide, which the added thickness mostly repeats.", "note": "This is one small glass. Its step scatters from glass to glass by 0.6 to 1.2 V, depending on the layer, so only the mean of many is a prediction. A state's shares are as the DFT code divides it among the atoms, and another division would give other shares.", "zero_of_the_shifts": "The blank only adds HfO₂ to HfO₂, which should shift nothing, yet its vacuum step lies 0.26 ± 0.05 V from that of the stack with no layer, for an unknown cause. So the zero of these shifts is unsure by about that much, and those from the blank were mostly more negative than the measured ones.", "threshold_shift_of_all_cells_V": {"mean": -0.387, "standard_error": 0.074, "cells": 104, "mean_from_the_stack_with_no_layer": -0.126}, "r2SCAN": {"vacuum_step_hafnia_less_silica_eV": -0.499, "slab_gap_eV": 1.868, "highest_filled_state_shares": {"Si": 0.0, "O": 0.95, "Hf": 0.05, "Sn": 0.0, "Hg": 0.0}, "lowest_empty_state_shares": {"Si": 0.01, "O": 0.58, "Hf": 0.03, "Sn": 0.19, "Hg": 0.2}, "threshold_shift_V": -0.768, "largest_force_left_eV_per_angstrom": 0.709, "dopants": {"Hg": {"effective_coordination_number": 3.54, "oxygen_bond_angstrom": 2.393, "share_of_its_oxygens_on_Si": 0.77, "share_of_its_oxygens_on_Hf": 0.38}, "Sn": {"effective_coordination_number": 4.76, "oxygen_bond_angstrom": 1.999, "share_of_its_oxygens_on_Si": 0.18, "share_of_its_oxygens_on_Hf": 0.76}}, "Si_O_Si_bridges": 42, "oxygens_on_one_Si": 12, "O_O_bonds": 1}, "structure_from_the_learned_potentials": {"cell_angstrom": [10.5, 10.5, 29.0], "elements": "Si O Si O O O O O O Si O O Si O O O Si O O O Si O O O Si O O O O O Si O Si Si Si Si Si Si O O O O O Si Si O O O Si O O Si O Si Si O O Si O Si O O O O Si O O O O O Si O O O O Hf O O O O Hf O O Hf O Hf Hf O O O O O Hf O Hf O Hf O Hf Hf Hf O Hf O Hf O Hf O Hf O O Hf O O Hf O Hf O O O O O O Hf Hf Hf Hf O O O O Hf O O O O O O O O O Hf O O O Sn O O O O O Hg O O O O Sn O Hg O Hg Sn Sn Hg", "tags": "11010110011110111000000011111010111100011100100100101001100110111001000112222112122212121111211211121212221122211211221112111221122222221111221211111111111111111111", "positions_angstrom": [[7.666, 5.037, 13.821], [8.019, 6.005, 15.041], [9.562, 9.841, 6.453], [9.776, 9.404, 12.073], [8.583, 8.67, 5.845], [9.476, 3.51, 10.236], [3.311, 2.713, 11.437], [3.155, 3.699, 8.009], [9.185, 4.072, 5.749], [3.873, 6.85, 10.928], [1.227, 9.263, 10.096], [10.184, 0.914, 10.337], [7.832, 8.622, 9.52], [2.905, 9.26, 7.741], [3.132, 0.435, 9.641], [7.278, 4.898, 10.14], [2.68, 9.392, 9.382], [1.441, 1.63, 7.444], [7.373, 2.01, 5.928], [2.531, 6.176, 7.458], [7.741, 3.559, 6.38], [5.068, 5.57, 7.738], [2.299, 7.861, 5.518], [6.284, 1.317, 8.2], [0.126, 2.429, 10.605], [1.37, 2.885, 9.716], [9.362, 9.084, 9.455], [7.871, 7.441, 10.617], [9.545, 0.5, 14.193], [8.574, 0.166, 7.47], [6.461, 0.946, 9.809], [7.752, 3.458, 8.035], [3.663, 1.156, 10.986], [7.961, 3.552, 9.623], [6.927, 6.204, 11.024], [1.933, 9.293, 16.269], [7.122, 0.737, 6.943], [2.515, 6.272, 5.841], [0.587, 4.054, 7.464], [2.72, 0.595, 12.248], [0.353, 9.715, 16.475], [3.351, 5.669, 9.864], [2.121, 0.061, 5.54], [1.067, 1.28, 5.875], [8.664, 10.05, 13.163], [4.037, 5.784, 5.364], [10.129, 0.573, 5.541], [3.537, 8.278, 10.179], [3.575, 5.255, 8.293], [0.416, 9.106, 6.965], [7.102, 5.841, 12.567], [7.108, 8.424, 6.544], [8.142, 9.87, 16.593], [5.492, 5.781, 6.178], [1.964, 9.177, 6.415], [6.935, 9.907, 9.883], [5.239, 1.024, 10.848], [1.657, 3.068, 8.18], [7.347, 8.009, 8.104], [2.246, 2.156, 12.581], [2.201, 3.96, 18.152], [6.373, 9.893, 6.385], [3.502, 6.772, 12.514], [5.463, 6.723, 10.751], [10.278, 9.8, 10.566], [0.985, 2.749, 5.166], [1.237, 5.369, 5.293], [7.343, 2.222, 10.275], [6.233, 7.219, 5.912], [6.572, 4.59, 5.852], [0.334, 4.105, 5.863], [2.678, 10.5, 15.469], [5.001, 8.289, 15.134], [2.357, 8.256, 22.013], [0.594, 3.322, 23.829], [4.106, 7.142, 22.3], [5.852, 5.736, 21.814], [7.588, 9.641, 19.599], [4.117, 2.821, 16.412], [7.61, 0.515, 23.765], [5.922, 0.23, 19.531], [4.102, 3.326, 23.827], [0.6, 0.513, 23.771], [4.1, 1.891, 22.302], [5.178, 5.616, 15.218], [0.606, 7.139, 22.307], [9.296, 5.889, 19.52], [7.598, 3.325, 23.824], [9.691, 3.912, 18.744], [6.757, 3.721, 14.14], [5.559, 9.649, 17.665], [7.674, 9.123, 14.027], [9.348, 4.475, 23.402], [6.567, 4.131, 17.226], [5.969, 5.84, 19.772], [2.344, 0.479, 21.817], [7.821, 2.926, 18.517], [2.534, 9.164, 17.803], [4.091, 2.857, 18.561], [2.348, 4.474, 23.402], [9.293, 0.051, 19.833], [5.85, 3.007, 22.007], [6.36, 9.641, 15.621], [4.098, 5.766, 23.768], [0.596, 1.889, 22.3], [4.112, 8.574, 23.828], [2.284, 0.07, 19.691], [0.531, 9.638, 19.655], [5.851, 4.476, 23.396], [7.606, 8.575, 23.826], [5.856, 8.259, 22.005], [4.288, 8.185, 18.378], [2.372, 1.42, 18.072], [9.349, 5.735, 21.821], [3.725, 6.875, 14.654], [0.567, 2.302, 16.33], [9.359, 9.727, 23.398], [9.359, 8.257, 22.013], [4.343, 7.11, 20.106], [8.018, 2.251, 16.345], [4.035, 1.66, 20.144], [0.611, 8.572, 23.834], [8.3, 6.438, 17.698], [9.437, 0.803, 16.153], [6.112, 2.724, 15.752], [7.601, 1.891, 22.296], [5.859, 9.724, 23.397], [7.677, 6.949, 20.264], [0.761, 1.692, 20.176], [5.853, 0.482, 21.814], [7.597, 5.767, 23.774], [7.606, 7.142, 22.301], [4.102, 0.515, 23.77], [2.347, 3.003, 22.017], [9.354, 0.482, 21.81], [2.342, 5.731, 21.818], [0.312, 6.859, 20.243], [5.862, 6.934, 18.027], [2.094, 7.975, 15.362], [2.126, 5.283, 15.226], [0.6, 5.764, 23.779], [2.357, 9.724, 23.402], [7.643, 1.659, 20.139], [9.348, 3.009, 22.008], [5.917, 1.853, 18.204], [2.48, 1.87, 15.878], [4.125, 9.684, 19.827], [3.558, 6.708, 17.104], [7.509, 4.464, 19.708], [4.661, 4.405, 19.436], [0.698, 2.538, 12.131], [9.509, 8.046, 17.033], [9.48, 1.327, 18.249], [5.834, 0.91, 15.071], [9.118, 4.324, 13.364], [2.394, 2.675, 14.065], [0.656, 2.647, 18.419], [0.183, 6.215, 17.665], [0.453, 6.386, 11.604], [7.772, 0.592, 12.278], [8.414, 2.398, 12.84], [6.675, 5.988, 16.516], [1.946, 5.707, 17.216], [0.423, 4.819, 14.258]]}, "structure_after_r2SCAN": {"cell_angstrom": [10.5, 10.5, 29.0], "elements": "Si O Si O O O O O O Si O O Si O O O Si O O O Si O O O Si O O O O O Si O Si Si Si Si Si Si O O O O O Si Si O O O Si O O Si O Si Si O O Si O Si O O O O Si O O O O O Si O O O O Hf O O O O Hf O O Hf O Hf Hf O O O O O Hf O Hf O Hf O Hf Hf Hf O Hf O Hf O Hf O Hf O O Hf O O Hf O Hf O O O O O O Hf Hf Hf Hf O O O O Hf O O O O O O O O O Hf O O O Sn O O O O O Hg O O O O Sn O Hg O Hg Sn Sn Hg", "tags": "11010110011110111000000011111010111100011100100100101001100110111001000112222112122212121111211211121212221122211211221112111221122222221111221211111111111111111111", "positions_angstrom": [[7.799, 5.003, 13.688], [8.279, 5.954, 14.888], [9.562, 9.841, 6.453], [9.874, 9.338, 11.996], [8.583, 8.67, 5.845], [9.516, 3.472, 10.217], [3.399, 2.716, 11.347], [3.155, 3.699, 8.009], [9.185, 4.072, 5.749], [3.963, 6.857, 10.896], [1.297, 9.229, 10.076], [10.259, 0.901, 10.336], [7.895, 8.634, 9.486], [2.905, 9.26, 7.741], [3.183, 0.434, 9.619], [7.369, 4.919, 10.108], [2.746, 9.386, 9.37], [1.441, 1.63, 7.444], [7.373, 2.01, 5.928], [2.531, 6.176, 7.458], [7.741, 3.559, 6.38], [5.068, 5.57, 7.738], [2.299, 7.861, 5.518], [6.284, 1.317, 8.2], [0.181, 2.423, 10.609], [1.411, 2.888, 9.718], [9.425, 9.095, 9.387], [7.957, 7.47, 10.597], [9.737, 0.438, 14.089], [8.574, 0.166, 7.47], [6.498, 0.94, 9.797], [7.752, 3.458, 8.035], [3.73, 1.143, 10.959], [8.003, 3.548, 9.612], [7.009, 6.228, 10.967], [2.137, 9.318, 16.191], [7.122, 0.737, 6.943], [2.515, 6.272, 5.841], [0.587, 4.054, 7.464], [2.793, 0.623, 12.233], [0.54, 9.694, 16.443], [3.377, 5.684, 9.866], [2.121, 0.061, 5.54], [1.067, 1.28, 5.875], [8.808, 9.983, 13.114], [4.037, 5.784, 5.364], [10.129, 0.573, 5.541], [3.624, 8.296, 10.171], [3.575, 5.255, 8.293], [0.416, 9.106, 6.965], [7.197, 5.876, 12.509], [7.108, 8.424, 6.544], [8.335, 9.971, 16.48], [5.492, 5.781, 6.178], [1.964, 9.177, 6.415], [7.015, 9.921, 9.861], [5.3, 0.957, 10.865], [1.657, 3.068, 8.18], [7.347, 8.009, 8.104], [2.348, 2.199, 12.514], [2.427, 4.032, 18.165], [6.373, 9.893, 6.385], [3.643, 6.788, 12.498], [5.544, 6.721, 10.666], [10.352, 9.786, 10.5], [0.985, 2.749, 5.166], [1.237, 5.369, 5.293], [7.356, 2.23, 10.272], [6.233, 7.219, 5.912], [6.572, 4.59, 5.852], [0.334, 4.105, 5.863], [2.82, 10.523, 15.36], [5.068, 8.406, 15.09], [2.693, 8.358, 21.864], [0.93, 3.424, 23.679], [4.442, 7.244, 22.151], [6.188, 5.837, 21.665], [7.897, 9.718, 19.483], [4.342, 2.89, 16.291], [7.946, 0.617, 23.616], [6.223, 0.294, 19.408], [4.438, 3.428, 23.677], [0.936, 0.615, 23.622], [4.436, 1.993, 22.152], [5.44, 5.759, 15.134], [0.942, 7.241, 22.157], [9.415, 5.825, 19.401], [7.934, 3.427, 23.675], [9.977, 4.02, 18.382], [6.814, 3.754, 14.041], [5.839, 9.724, 17.542], [7.866, 9.024, 13.995], [9.684, 4.577, 23.252], [6.837, 4.182, 17.094], [6.2, 5.908, 19.63], [2.68, 0.58, 21.667], [8.103, 2.942, 18.32], [2.802, 9.233, 17.694], [4.363, 2.908, 18.432], [2.684, 4.576, 23.252], [9.601, 0.125, 19.708], [6.186, 3.108, 21.857], [6.56, 9.658, 15.519], [4.434, 5.868, 23.618], [0.932, 1.99, 22.15], [4.448, 8.676, 23.679], [2.587, 0.121, 19.568], [0.834, 9.668, 19.598], [6.187, 4.578, 23.246], [7.942, 8.677, 23.677], [6.192, 8.36, 21.856], [4.589, 8.264, 18.199], [2.657, 1.484, 17.939], [9.685, 5.837, 21.671], [3.917, 6.912, 14.62], [0.82, 2.314, 16.203], [9.695, 9.829, 23.248], [9.695, 8.358, 21.864], [4.645, 7.183, 19.932], [8.284, 2.322, 16.18], [4.36, 1.716, 19.997], [0.947, 8.673, 23.684], [8.832, 6.384, 17.455], [9.661, 0.828, 16.018], [6.327, 2.728, 15.654], [7.937, 1.993, 22.146], [6.195, 9.826, 23.247], [7.972, 7.016, 20.076], [1.031, 1.753, 20.02], [6.189, 0.584, 21.665], [7.933, 5.869, 23.624], [7.942, 7.244, 22.151], [4.438, 0.617, 23.62], [2.683, 3.105, 21.867], [9.69, 0.583, 21.661], [2.678, 5.832, 21.669], [0.806, 6.36, 19.908], [6.241, 7.026, 17.87], [2.236, 7.972, 15.329], [2.137, 5.274, 15.341], [0.936, 5.866, 23.629], [2.693, 9.826, 23.252], [7.948, 1.745, 19.98], [9.684, 3.111, 21.859], [6.202, 1.914, 18.034], [2.727, 1.899, 15.748], [4.426, 9.736, 19.678], [3.782, 6.724, 17.042], [7.814, 4.518, 19.536], [4.941, 4.466, 19.29], [0.785, 2.548, 12.124], [9.759, 8.063, 16.828], [9.738, 1.388, 18.109], [6.054, 0.924, 14.977], [9.197, 4.215, 13.234], [2.592, 2.76, 13.975], [0.918, 2.678, 18.264], [0.857, 6.802, 18.5], [0.574, 6.707, 12.117], [7.869, 0.495, 12.254], [8.453, 2.337, 12.724], [6.992, 6.013, 16.381], [2.16, 5.756, 17.263], [0.486, 4.78, 14.23]]}, "run_times": ["melt and quench of 2 cells with the learned potential PET-MAD, 64 runs (164 atoms): 2,399 to 5,592 s each on 4 vCPUs (AMD EPYC, Intel Xeon).", "r²SCAN relaxation, 123 runs (164 atoms): 128 to 1,615 s each on 16 vCPUs (AMD EPYC, Intel Xeon).", "HSE06 single point, 4 runs (164 atoms): 412 to 1,012 s each on 16 vCPUs (AMD EPYC, Intel Xeon)."]}